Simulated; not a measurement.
{"material": "amorphous Si₇₁Sr₁₉La₁₀ oxynitride with 63% N", "nominal_atomic_percent": {"La": 4.28, "N": 36.06, "O": 21.18, "Si": 30.36, "Sr": 8.13}, "how_its_cells_were_made": "The learned potential PET-MAD-S 1.6 cooled 6 melts of about 99 atoms (starting temperature 3700 to 4300 K) at 82 to 95 K/ps, with its pressure corrected to DFT's, to 45% of their starting temperature, and then to 300 K in a few ps. VASP, in r²SCAN+rVV10 without spin, then relaxed each glass's atoms and volume at 0 K. Springs kept the hot anions from pairing. So fast a quench leaves more disorder than a real glass has, and the composition may really crystallise or unmix.", "cell": "Number 4 of 6. One cell's values scatter about the glass's.", "atoms_in_the_cell": {"La": 4, "N": 36, "O": 22, "Si": 31, "Sr": 8}, "structure": {"method": "A learned potential's quench, last relaxed in r²SCAN+rVV10 by our DFT code.", "cubic_cell_side_angstrom": 10.964, "positions_angstrom": {"La": [[0.6, 2.21, 8.4], [9.21, 7.78, 3.14], [6.04, 0.02, 0.27], [0.2, 4.43, 1.09]], "N": [[3.92, 4.51, 5.92], [2.37, 1.13, 10.06], [5.56, 0.91, 3.62], [1.95, 6.61, 4.05], [3.75, 7.39, 10.12], [10.69, 0.1, 8.96], [0.66, 8.82, 7.93], [4.91, 0.62, 8.59], [10.85, 6.51, 2.25], [8.31, 0.09, 10.65], [3.59, 10.39, 1.07], [2.75, 0.17, 4.43], [9.93, 9.84, 1.86], [6.38, 4.09, 9.07], [2.69, 6.69, 7.48], [2.43, 7.76, 1.52], [4.97, 10.16, 5.85], [8.45, 4.67, 0.73], [5.5, 4.72, 0.78], [10.79, 6.41, 6.84], [4.64, 7.1, 5.32], [5.19, 6.42, 7.94], [1.55, 9.31, 10.43], [6.67, 6.62, 10.34], [1.0, 9.14, 3.29], [7.6, 9.04, 1.42], [9.57, 8.93, 9.98], [3.74, 8.72, 3.63], [1.76, 2.62, 5.56], [0.16, 0.88, 3.63], [7.17, 6.53, 2.35], [6.95, 2.32, 0.26], [3.02, 2.84, 8.06], [5.13, 8.18, 1.35], [1.86, 8.76, 5.85], [8.65, 5.13, 5.5]], "O": [[0.54, 0.2, 6.14], [2.73, 4.33, 1.28], [8.0, 6.27, 7.93], [7.26, 2.69, 5.26], [6.37, 8.67, 3.85], [4.39, 1.82, 5.93], [1.2, 0.37, 1.33], [7.31, 3.06, 2.79], [5.91, 9.09, 9.86], [2.66, 10.87, 7.41], [4.47, 2.61, 10.4], [8.37, 0.92, 3.76], [4.35, 6.02, 2.85], [4.27, 8.92, 7.91], [9.78, 3.07, 4.31], [0.35, 3.98, 9.91], [8.66, 7.92, 5.89], [1.16, 6.56, 10.35], [4.51, 3.51, 3.03], [9.54, 2.37, 1.77], [9.3, 2.69, 6.92], [8.17, 10.67, 7.86]], "Si": [[7.03, 5.65, 0.88], [8.04, 3.1, 1.25], [6.93, 1.83, 3.81], [5.41, 7.81, 10.67], [8.77, 3.46, 5.61], [3.27, 3.01, 6.38], [1.17, 7.47, 6.95], [0.18, 9.48, 9.44], [6.55, 5.71, 8.82], [9.72, 1.78, 3.3], [8.88, 9.71, 0.57], [3.68, 8.9, 1.82], [1.41, 9.98, 6.95], [2.22, 10.77, 0.11], [3.56, 6.86, 3.95], [3.88, 7.47, 8.45], [9.08, 6.43, 6.48], [2.28, 9.42, 4.36], [4.1, 5.99, 6.59], [1.24, 7.4, 2.7], [2.14, 7.74, 10.82], [0.34, 10.49, 2.43], [9.07, 10.61, 9.25], [4.48, 0.6, 4.86], [6.54, 8.1, 2.24], [5.89, 3.46, 10.58], [3.68, 1.71, 9.18], [1.35, 1.14, 4.94], [5.06, 8.74, 4.82], [4.26, 10.49, 7.51], [4.21, 4.63, 1.94]], "Sr": [[6.95, 8.59, 7.81], [9.82, 6.27, 9.66], [6.93, 2.01, 7.82], [2.89, 4.77, 9.74], [6.19, 4.93, 4.28], [0.63, 4.81, 5.0], [3.28, 1.78, 2.07], [9.25, 10.41, 5.74]]}}, "density": {"method": "The volume that VASP's r²SCAN+rVV10 gave after the learned potential's quench.", "known_error": "It was 4% from the measured density (root mean square) in 45 oxide glasses and dense films.", "g_per_cm3": 3.76}, "thermal_conductivity": {"method": "Calculated by the harmonic theory of Allen and Feldman, in r²SCAN+rVV10 without spin, by our plane-wave PAW DFT code. That relaxed the cell's atoms again at its volume, to 0.003 eV/Å, and found its force constants by perturbation theory, at 500 eV and Γ. They were interpolated to 4×4×4 wavevectors, with the long-ranged forces of the Born charges. A mode's diffusivity sums its couplings to the others by the heat flux, and we gave that sum's delta function a Gaussian's standard deviation of 1.5 meV, which is four spacings of the lower half of the modes. The modes have Bose–Einstein statistics, and the structure is frozen at every temperature. Anharmonicity, the long free paths of sound waves, any electrons' heat and a film's interfaces are left out.", "known_error": "It usually reads low, and it failed its check on films. For about 55 bulk oxide glasses at room temperature, it gave a median 0.8 of the measured value, and 0.65 to 1.1 for eight in ten. About a quarter of those were measured as diffusivities, which we multiplied by our own heat capacities. For 19 oxide and nitride films the median was 0.8 too, but that range was 0.5 to 1.6, and it predicted the changes between one laboratory's films no better than assuming none. In–Zn and In–Ga–Zn oxides read 0.45 to 0.75, and no oxide of Hf or Zr could be checked. Other temperatures are nearly unchecked, and the cold values can be much lower still, as Si₃N₄'s was at 100 K.", "at_300_k_w_per_m_k": 0.839, "along_x_y_and_z_at_300_k_w_per_m_k": [0.747, 0.824, 0.946], "by_temperature_w_per_m_k": {"100 K": 0.361, "150 K": 0.537, "200 K": 0.669, "250 K": 0.766, "300 K": 0.839, "400 K": 0.936, "500 K": 0.995, "600 K": 1.03}}, "dielectric_response": {"method": "Perturbation theory in r²SCAN+rVV10 by our DFT code, on a shifted 2×2×2 mesh, with the ions' part from the harmonic modes at Γ. One soft mode can dominate that part in a cell.", "known_error": "These weren't themselves checked against measurements. In 356 oxide cells both constants were a median 2% above those of a method in VASP, whose static constant erred by about 25% against measured oxides. That one was 1.6 to 1.8 times too high for five of nine films with much La or Zr, and only 0.4 to 0.6 of the four highest measured constants, those of Nb₂O₅, SrTa₂O₆, LaLuO₃ and a bismuth borate.", "electronic_dielectric_constant": 3.75, "static_dielectric_constant": 12.3, "mean_born_charges_e": {"La": 3.96, "N": -2.44, "O": -2.11, "Si": 3.16, "Sr": 2.56}}, "run_times": ["r²SCAN+rVV10 relaxation, perturbation theory with a field and Allen–Feldman sums in our DFT code (101 atoms): 478 s on 16 vCPUs (AMD EPYC)."]}